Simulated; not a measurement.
{"formula": "CaCuAl2", "space_group": "Cmcm", "property": "Bader charges", "method": {"name": "r²SCAN, with Bader's analysis of the density", "program": "our DFT code", "known_error": "In our tests on over 100 crystals, our DFT code's and VASP's mean charges of an element differed by 0.01 e in the median, and by about 0.3 e at most, in perchlorates, where our DFT code's match a calculation with all the electrons."}, "notes": ["A Bader charge is not an oxidation state: in a salt it's usually smaller, and in an alloy it also counts how the atoms share the space.", "Our own script averages the atoms' charges, and gives any maximum of the density on a bond between two like atoms of a non-metal or metalloid to those atoms.", "Electrons between the atoms, as in an electride, count as an atom's unless the density has a maximum there."], "values": {"mean_charges_e": {"Ca": 1.34, "Cu": -2.47, "Al": 0.57}, "mean_basin_volumes_Å3": {"Ca": 14.4, "Cu": 27.0, "Al": 17.7}}, "structure": {"cell": {"a": 4.086, "b": 10.623, "c": 7.079}, "sites": [["Ca", "4c", 0, 0.0541, 0.25], ["Cu", "4c", 0, 0.7771, 0.25], ["Al", "8f", 0, 0.3345, 0.059]], "relaxed_in": "r²SCAN", "starting_structure": "a calculated one from the Alexandria database"}, "ground_state": {"method": "r²SCAN", "program": "our DFT code", "energy_above_hull_meV_per_atom": 0, "magnetic_order": "none"}, "run_times": {"this_property": ["Our DFT code, r²SCAN single point with Bader charges (8 atoms, 576 k-points): 23 s on 4 vCPUs (AMD EPYC)."]}}